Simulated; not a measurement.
{"series": "Ions by the loss of H from RuHClₙ, in the gas", "what_changes": "the number of Cl ligands, n", "about": "These values are gathered from the members' own records, and the series may have further members that aren't given here. A pair of members is compared in the methods that have both. The methods disagree on it if two put it in opposite orders, each by more than any stated margin, and it's otherwise too close to tell if one is within that margin. Signs are counted likewise. A percentage is null where the mean size is within the margin. Agreement between methods doesn't show that they're right.", "quantities": [{"quantity": "the threshold at 0 K of dissociative attachment, with the electron on what is lost, in eV", "methods_and_checks": ["A threshold is the least energy that an electron has to bring for the parts at rest, with no barrier or resonance calculated, and a negative one means that the step gives out energy. Single points in PySCF, in a triple-zeta basis with diffuse functions (quadruple zeta for CCSD(T)), on ωB97X-D3(BJ) structures, with a shared spin–orbit shift and, unless the value is vertical, zero-point energy. A member may never have been made. Each ion has the lowest form that any start reached. Other isomers weren't searched for, and may lie lower. Thresholds of attachment aren't checked against measurements."], "members": [{"member": "e⁻ + RuH → Ru + H⁻", "note": "One determinant may give only part of the spin–orbit lowering of the free Ru, so thresholds that produce it may be too high.", "ωB97M-V": 1.97, "PBE0-D3(BJ)": 1.98, "r²SCAN-D4": 2.03, "B2GP-PLYP-D3(BJ)": 2.02, "CCSD(T)": 1.91}, {"member": "e⁻ + RuHCl → RuCl + H⁻", "note": "The methods disagree on the spin of RuHCl: the triplet is lower in ωB97M-V, by up to 0.05 eV. The relaxed RuHCl is taken as the quintet in every method.", "ωB97M-V": 1.49, "PBE0-D3(BJ)": 1.77, "r²SCAN-D4": 1.9, "B2GP-PLYP-D3(BJ)": 1.79, "CCSD(T)": 1.8}, {"member": "e⁻ + RuHCl2 → RuCl2 + H⁻", "ωB97M-V": 1.48, "PBE0-D3(BJ)": 1.66, "r²SCAN-D4": 1.77, "B2GP-PLYP-D3(BJ)": 1.72, "CCSD(T)": 1.57}, {"member": "e⁻ + RuHCl3 → RuCl3 + H⁻", "note": "The methods disagree on the spin of RuHCl3: the triplet is lower in PBE0-D3(BJ) and r²SCAN-D4, by up to 0.04 eV. The relaxed RuHCl3 is taken as the singlet in every method.", "ωB97M-V": 1.57, "PBE0-D3(BJ)": 1.63, "r²SCAN-D4": 1.63, "B2GP-PLYP-D3(BJ)": 1.91, "CCSD(T)": 1.66}], "agreement": {"margin": 0.05, "all methods": {"on_each_member's_sign": {"agree": 4, "disagree": 0}, "on_each_pair's_order": {"agree": 3, "disagree": 2, "too_close_to_tell": 1}}, "PBE0-D3(BJ) against ωB97M-V": {"on_each_member's_sign": {"agree": 4, "disagree": 0}, "on_each_pair's_order": {"agree": 3, "disagree": 1, "too_close_to_tell": 2}, "mean_difference": 0.132, "mean_absolute_difference_as_percent_of_the_mean_size": 8.1, "mean_absolute_difference_in_changes_between_members_as_percent_of_their_mean_size": 60.0}, "r²SCAN-D4 against ωB97M-V": {"on_each_member's_sign": {"agree": 4, "disagree": 0}, "on_each_pair's_order": {"agree": 3, "disagree": 2, "too_close_to_tell": 1}, "mean_difference": 0.205, "mean_absolute_difference_as_percent_of_the_mean_size": 12.6, "mean_absolute_difference_in_changes_between_members_as_percent_of_their_mean_size": 82.6}, "B2GP-PLYP-D3(BJ) against ωB97M-V": {"on_each_member's_sign": {"agree": 4, "disagree": 0}, "on_each_pair's_order": {"agree": 5, "disagree": 0, "too_close_to_tell": 1}, "mean_difference": 0.232, "mean_absolute_difference_as_percent_of_the_mean_size": 14.3, "mean_absolute_difference_in_changes_between_members_as_percent_of_their_mean_size": 60.0}, "CCSD(T) against ωB97M-V": {"on_each_member's_sign": {"agree": 4, "disagree": 0}, "on_each_pair's_order": {"agree": 4, "disagree": 1, "too_close_to_tell": 1}, "mean_difference": 0.107, "mean_absolute_difference_as_percent_of_the_mean_size": 8.4, "mean_absolute_difference_in_changes_between_members_as_percent_of_their_mean_size": 71.6}}}, {"quantity": "the threshold at 0 K of dissociative ionisation, in eV", "methods_and_checks": ["A threshold is the least energy that an electron has to bring for the parts at rest, with no barrier or resonance calculated, and a negative one means that the step gives out energy. Single points in PySCF, in a triple-zeta basis with diffuse functions (quadruple zeta for CCSD(T)), on ωB97X-D3(BJ) structures, with a shared spin–orbit shift and, unless the value is vertical, zero-point energy. A member may never have been made. Each ion has the lowest form that any start reached. Other isomers weren't searched for, and may lie lower. The check that follows covers only the members that are marked as within it. On 16 measured thresholds of dissociative ionisation (of halomethanes, three hydrides and three carbonyls), ωB97M-V is off by a mean of 0.25 eV (2.1%), which passes the limit of 3% that was set beforehand, as do its trends."], "members": [{"member": "e⁻ + RuH → Ru⁺ + H + 2 e⁻", "note": "The spin–orbit shift, which is only rough for a transition metal's ions, is 0.16 eV for this value. One determinant may give only part of the spin–orbit lowering of the free Ru⁺, so thresholds that produce it may be too high.", "ωB97M-V": 9.62, "PBE0-D3(BJ)": 9.87, "r²SCAN-D4": 10.22, "B2GP-PLYP-D3(BJ)": 9.68, "CCSD(T)": 9.84}, {"member": "e⁻ + RuHCl → RuCl⁺ + H + 2 e⁻", "note": "The methods disagree on the spin of RuHCl: the triplet is lower in ωB97M-V, by up to 0.05 eV. The relaxed RuHCl is taken as the quintet in every method.", "ωB97M-V": 10.55, "PBE0-D3(BJ)": 10.5, "r²SCAN-D4": 10.63, "B2GP-PLYP-D3(BJ)": 10.47, "CCSD(T)": 10.64}, {"member": "e⁻ + RuHCl2 → RuCl2⁺ + H + 2 e⁻", "ωB97M-V": 12.02, "PBE0-D3(BJ)": 11.89, "r²SCAN-D4": 11.88, "B2GP-PLYP-D3(BJ)": 11.87, "CCSD(T)": 12.07}, {"member": "e⁻ + RuHCl3 → RuCl3⁺ + H + 2 e⁻", "note": "The methods disagree on the spin of RuHCl3: the triplet is lower in PBE0-D3(BJ) and r²SCAN-D4, by up to 0.04 eV. The relaxed RuHCl3 is taken as the singlet in every method.", "ωB97M-V": 12.03, "PBE0-D3(BJ)": 11.7, "r²SCAN-D4": 11.56, "B2GP-PLYP-D3(BJ)": 11.71, "CCSD(T)": 11.9}], "agreement": {"margin": 0.05, "all methods": {"on_each_member's_sign": {"agree": 4, "disagree": 0}, "on_each_pair's_order": {"agree": 5, "disagree": 0, "too_close_to_tell": 1}}, "PBE0-D3(BJ) against ωB97M-V": {"on_each_member's_sign": {"agree": 4, "disagree": 0}, "on_each_pair's_order": {"agree": 5, "disagree": 0, "too_close_to_tell": 1}, "mean_difference": -0.065, "mean_absolute_difference_as_percent_of_the_mean_size": 1.7, "mean_absolute_difference_in_changes_between_members_as_percent_of_their_mean_size": 20.9}, "r²SCAN-D4 against ωB97M-V": {"on_each_member's_sign": {"agree": 4, "disagree": 0}, "on_each_pair's_order": {"agree": 5, "disagree": 0, "too_close_to_tell": 1}, "mean_difference": 0.0175, "mean_absolute_difference_as_percent_of_the_mean_size": 2.9, "mean_absolute_difference_in_changes_between_members_as_percent_of_their_mean_size": 39.4}, "B2GP-PLYP-D3(BJ) against ωB97M-V": {"on_each_member's_sign": {"agree": 4, "disagree": 0}, "on_each_pair's_order": {"agree": 5, "disagree": 0, "too_close_to_tell": 1}, "mean_difference": -0.122, "mean_absolute_difference_as_percent_of_the_mean_size": 1.4, "mean_absolute_difference_in_changes_between_members_as_percent_of_their_mean_size": 13.9}, "CCSD(T) against ωB97M-V": {"on_each_member's_sign": {"agree": 4, "disagree": 0}, "on_each_pair's_order": {"agree": 5, "disagree": 0, "too_close_to_tell": 1}, "mean_difference": 0.0575, "mean_absolute_difference_as_percent_of_the_mean_size": 1.1, "mean_absolute_difference_in_changes_between_members_as_percent_of_their_mean_size": 12.5}}}, {"quantity": "the threshold at 0 K of dissociative attachment, with the electron on what remains, in eV", "methods_and_checks": ["A threshold is the least energy that an electron has to bring for the parts at rest, with no barrier or resonance calculated, and a negative one means that the step gives out energy. Single points in PySCF, in a triple-zeta basis with diffuse functions (quadruple zeta for CCSD(T)), on ωB97X-D3(BJ) structures, with a shared spin–orbit shift and, unless the value is vertical, zero-point energy. A member may never have been made. Each ion has the lowest form that any start reached. Other isomers weren't searched for, and may lie lower. Thresholds of attachment aren't checked against measurements."], "members": [{"member": "e⁻ + RuH → Ru⁻ + H", "note": "One determinant may give only part of the spin–orbit lowering of the free Ru⁻, so thresholds that produce it may be too high.", "ωB97M-V": 1.79, "PBE0-D3(BJ)": 1.78, "r²SCAN-D4": 1.86, "B2GP-PLYP-D3(BJ)": 1.67, "CCSD(T)": 1.6}, {"member": "e⁻ + RuHCl → RuCl⁻ + H", "note": "The methods disagree on the spin of RuHCl: the triplet is lower in ωB97M-V, by up to 0.05 eV. The relaxed RuHCl is taken as the quintet in every method.", "ωB97M-V": 1.01, "PBE0-D3(BJ)": 1.03, "r²SCAN-D4": 1.06, "B2GP-PLYP-D3(BJ)": 0.9, "CCSD(T)": 0.95}, {"member": "e⁻ + RuHCl2 → RuCl2⁻ + H", "ωB97M-V": -0.49, "PBE0-D3(BJ)": -0.24, "r²SCAN-D4": -0.02, "B2GP-PLYP-D3(BJ)": -0.45, "CCSD(T)": -0.36}, {"member": "e⁻ + RuHCl3 → RuCl3⁻ + H", "note": "The methods disagree on the spin of RuHCl3: the triplet is lower in PBE0-D3(BJ) and r²SCAN-D4, by up to 0.04 eV. The relaxed RuHCl3 is taken as the singlet in every method. CCSD(T) is unsure, since its triples move it by 0.63 eV for this value.", "ωB97M-V": -1.54, "PBE0-D3(BJ)": -1.37, "r²SCAN-D4": -1.07, "B2GP-PLYP-D3(BJ)": -1.24, "CCSD(T)": -1.44}], "agreement": {"margin": 0.05, "all methods": {"on_each_member's_sign": {"agree": 3, "disagree": 0, "too_close_to_tell": 1}, "on_each_pair's_order": {"agree": 6, "disagree": 0}}, "PBE0-D3(BJ) against ωB97M-V": {"on_each_member's_sign": {"agree": 4, "disagree": 0}, "on_each_pair's_order": {"agree": 6, "disagree": 0}, "mean_difference": 0.107, "mean_absolute_difference_as_percent_of_the_mean_size": 9.3, "mean_absolute_difference_in_changes_between_members_as_percent_of_their_mean_size": 8.1}, "r²SCAN-D4 against ωB97M-V": {"on_each_member's_sign": {"agree": 3, "disagree": 0, "too_close_to_tell": 1}, "on_each_pair's_order": {"agree": 6, "disagree": 0}, "mean_difference": 0.265, "mean_absolute_difference_as_percent_of_the_mean_size": 21.9, "mean_absolute_difference_in_changes_between_members_as_percent_of_their_mean_size": 14.4}, "B2GP-PLYP-D3(BJ) against ωB97M-V": {"on_each_member's_sign": {"agree": 4, "disagree": 0}, "on_each_pair's_order": {"agree": 6, "disagree": 0}, "mean_difference": 0.0275, "mean_absolute_difference_as_percent_of_the_mean_size": 11.8, "mean_absolute_difference_in_changes_between_members_as_percent_of_their_mean_size": 12.3}, "CCSD(T) against ωB97M-V": {"on_each_member's_sign": {"agree": 4, "disagree": 0}, "on_each_pair's_order": {"agree": 6, "disagree": 0}, "mean_difference": -0.005, "mean_absolute_difference_as_percent_of_the_mean_size": 9.9, "mean_absolute_difference_in_changes_between_members_as_percent_of_their_mean_size": 9.7}}}]}